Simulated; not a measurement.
{"formula": "CuZrTe2", "space_group": "P2_1/m", "property": "electric field gradients and quadrupole couplings", "method": {"name": "r²SCAN+rVV10", "program": "dft", "known_error": "In our tests on 74 crystals, none a known magnet or with a U, 83 quadrupole couplings lay typically 10% from the measured ones, but small ones can be far off, and in four salts with nearly degenerate d orbitals Fe's Mössbauer splittings were mostly 1.6 to 3 times too large."}, "notes": ["The gradients are for atoms at rest. Vzz is the tensor's principal value of largest size. A coupling is the size of eQVzz/h, for the isotope's tabulated quadrupole moment Q (Stone, IAEA, INDC(NDS)-0833, 2021). A site's number counts its element's sites in the structure's order.", "Spin–orbit coupling is left out, which can move the gradients at and beside Te. In our tests it moved some heavy elements' by next to nothing, and Bi's in Bi₂Se₃ by over half.", "The gradients are those of the magnetic state, whose order, uneven filling of the orbitals or slight distortion can give a site a gradient or an asymmetry that the structure's symmetry forbids. Where it makes a site's atoms differ, the largest is given. An NQR line leaves out the hyperfine field of that order, which would split it."], "caution": "Some of these results are doubtful; see the notes after them.", "structure": {"cell": {"a": 7.066, "b": 4, "c": 7.407, "beta": 109.02}, "sites": [["Cu", "2e", 0.1022, 0.25, 0.0936], ["Zr", "2e", 0.2989, 0.25, 0.5064], ["Te", "2e", 0.002, 0.25, 0.7253], ["Te", "2e", 0.4931, 0.25, 0.2192]], "relaxed_in": "r²SCAN+rVV10", "starting_structure": "a calculated one from the Alexandria database"}, "values": {"sites": {"Cu": {"Vzz_1e21_V_per_m2": 1.47, "asymmetry": 0.5, "Vzz_axis": "at 82° to its shortest bond (to Cu)", "isotope": "63Cu", "quadrupole_coupling_size_MHz": 7.83, "highest_NQR_line_MHz": 4.08}, "Zr": {"Vzz_1e21_V_per_m2": -3.93, "asymmetry": 0.66, "isotope": "91Zr", "quadrupole_coupling_size_MHz": 16.7, "highest_NQR_line_MHz": 4.68}, "Te1": {"Vzz_1e21_V_per_m2": -14.7, "asymmetry": 0.55}, "Te2": {"Vzz_1e21_V_per_m2": 9.89, "asymmetry": 0.44}}}, "ground_state": {"method": "r²SCAN+rVV10", "program": "dft", "energy_above_hull_meV_per_atom": 93, "magnetic_order": "antiferromagnetic"}, "notes_on_the_results": {"notes": ["By Löwdin's projections, Cu's d orbitals hold 9.81 electrons, and dxy + dx²−y² − (dxz + dyz)/2 − dz² is +0.04, with z along the axis of Vzz. These counts move charge from anions to cations, so they compare only between sites with like neighbours, and to about 0.03 electron. A positive imbalance makes Vzz more positive, but uneven p orbitals, which aren't counted, often outweigh it.", "At Zr, Te1 and Te2, a coarser mesh of k-points may change the gradient by up to a quarter, or by 0.04 × 10²¹ V/m² where it is small.", "The remaining notes are on the crystal's structure and ground state.", "DFT often gives a metal weak moments that the real one lacks, so this one's may not be real.", "In its magnetic order, a distortion strains the crystal by up to 0.4% and shifts atoms by up to 0.06 Å, which is averaged out in the structure that is given."]}, "run_times": {"this_property": ["r²SCAN+rVV10 single point with electric field gradients, 2 runs (16 atoms, spin-polarised): 98 s (240 k-points) and 2.7 min (504 k-points) on 16 vCPUs (AMD EPYC).", "r²SCAN+rVV10 single point (16 atoms, 240 k-points, spin-polarised): 2.1 min on 16 vCPUs (AMD EPYC).", "Together these used 1.7 vCPU-hours."]}}